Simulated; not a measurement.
{"reaction": "SbH2Br → SbH + HBr", "what": "Reductive elimination of H–Br from bromodihydridoantimony, in the gas", "about": "Each species is calculated as one uncharged molecule in vacuum, in its lowest form found, whatever its form in a real solid, liquid or vapour. Molecules are chosen to fill series, and some have never been made.", "series": ["Reductive elimination of H–Br from MH2Br, in the gas", "Reductive elimination of H–X from SbH2X, in the gas"], "method": {"program": "The DFT code, in Gaussian basis sets, with all electrons and scalar relativity (X2C).", "structures": "Shapes, conformers and spins were searched with the learned potential OrbMol-v2. The lowest few of each spin were then relaxed in PBE0-D3(BJ), which also gave the harmonic vibrations. That used x2c-TZVPPall on C and H, and the energies' basis on other atoms.", "energies": "Single points on those structures, each with a search for lower electronic states, in x2c-TZVPPall (quadruple zeta from K on) with added diffuse functions, and with no counterpoise correction. Open shells are unrestricted, and so is a singlet where that lowers it. Each species has the spin that is lowest in ωB97M-V, which is the main method. ωB97M(2) is a double hybrid.", "CCSD(T)": "On restricted Hartree–Fock orbitals, in x2c-TZVPPall, plus MP2's change on going to x2c-QZVPPall with added diffuse functions. Hf to Hg instead have cc-pwCVTZ-PP and cc-pwCVQZ-PP, with core potentials. The valence is correlated, with any shells just under it, and the rest is frozen. It isn't extrapolated to a complete basis.", "thermal_terms": "An ideal gas at 1 bar, of rigid rotors with PBE0-D3(BJ)'s unscaled harmonic vibrations. The entropy of modes under about 100 cm⁻¹ is damped by Grimme's formula. Only one conformer counts, so entropies and free energies of floppy molecules are rough. All the methods share these terms, and the spin–orbit shift.", "charges_and_bond_orders": "Intrinsic charges and spin populations come from the DFT code's own form of intrinsic atomic orbitals, and bond orders are Wiberg–Mayer indices in similar orbitals.", "spin_orbit_coupling": "Its shift is that of self-consistent two-component PBE0, in a triple-zeta basis with spin–orbit core potentials on heavy atoms. A light degenerate radical has its first-order lowering instead, and a free F, Cl or Br atom has its hydride's shift plus that lowering (an atom's from the DFT code's built-in PBE atom)."}, "check_against_measurements": "This reaction counts as unchecked, as the check had too few cases like it. On 16 measured enthalpies of reductive elimination (of H2, CH4, SiH4 or a halogen, mostly from groups 13 and 14), ωB97M-V is off by a mean of 11 kJ/mol (3.7%), and passes the marks that were set beforehand.", "check_of_the_search": "Of 139 random reactions that were searched again, with 2.5 times the effort and other random starts, 0 of 263 species and 2 of 32 saddles came out over 4 kJ/mol lower. The largest fall in a barrier was 41 kJ/mol (13%). The reaction enthalpies moved by a mean of 0.1 kJ/mol (0.04%). That leaves out 1 whose repeat hadn't ended.", "doubts": ["Some of these results are doubtful; see the notes after them."], "products_less_reactants": {"enthalpy_at_298_K_kJ_per_mol": {"ωB97M-V": 159.9, "PBE0-D3(BJ)": 166.5, "r²SCAN-D4": 161.6, "ωB97M(2)": 164.6, "CCSD(T)": 154.7}, "agreement": "The 5 values agree on its sign. They span 12 kJ/mol, or 7% of ωB97M-V's.", "its_parts_kJ_per_mol": {"ωB97M-V electronic energy": 167.4, "spin–orbit shift": -4.0, "PBE0-D3(BJ) zero-point energy": -9.6, "heating to 298 K": 6.1}, "PBE0-D3(BJ)_entropy_at_298_K_J_per_mol_K": 120, "ωB97M-V_Gibbs_energy_at_1_bar_kJ_per_mol": {"298 K": 124, "500 K": 100, "700 K": 75}, "D3(BJ)_dispersion's_part_of_PBE0's_value_kJ_per_mol": 5.5}, "barrier": {"path": "One step, in the reactant's spin, in which a hydrogen moves from the centre to the ligand, which leaves. No other mechanism was searched, and one may be faster. No saddle in the product's spin was searched, nor the crossing to it, so the real rate may be higher or lower by powers of ten.", "search": "It's the lowest found in 16 tries with the learned potential OrbMol-v2, refined in PBE0-D3(BJ). It was followed downhill to both sides in PBE0-D3(BJ) too.", "check_against_measurements": "This reaction counts as unchecked, as the check had too few cases like it. A check on 9 measured activation energies (of β-hydride elimination from alkyls of B, Al and Ga, and of the decay of SiH4, Si2H6 and GeH4) missed its marks, as only 5 gave a saddle in PBE0. With ωB97M-V added for such saddles, 9 of the same cases give one, and ωB97M-V is off by a mean of 10 kJ/mol (6.3%), and most on Si2H6, whose saddle lies under its products. Its changes between like molecules are 83% off, and too few are clear for a verdict.", "notes": ["The saddle is a singlet, and leads to products of that spin or to their complex. Reaching the triplet product needs a change of spin, and a saddle in that spin may lie lower."], "from_the_separate_reactants_to_the_saddle_without_tunnelling": {"enthalpy_at_298_K_kJ_per_mol": {"ωB97M-V": 205.1, "PBE0-D3(BJ)": 196.3, "r²SCAN-D4": 189.4, "ωB97M(2)": 215.3, "CCSD(T)": 213.1}, "agreement": "The 5 values agree on its sign. They span 26 kJ/mol, or 13% of ωB97M-V's.", "its_parts_kJ_per_mol": {"ωB97M-V electronic energy": 220.5, "spin–orbit shift": -4.5, "PBE0-D3(BJ) zero-point energy": -11.3, "heating to 298 K": 0.4}, "PBE0-D3(BJ)_entropy_at_298_K_J_per_mol_K": 10, "ωB97M-V_Gibbs_energy_at_1_bar_kJ_per_mol": {"298 K": 202, "500 K": 200, "700 K": 198}, "D3(BJ)_dispersion's_part_of_PBE0's_value_kJ_per_mol": 0.0}, "saddle_in_PBE0-D3(BJ)": {"imaginary_wavenumber_cm⁻¹": 280, "breaking": [{"bond": "Sb–H", "length_Å": 2.048, "order": 0.37}, {"bond": "Sb–Br", "length_Å": 3.151, "order": 0.4}], "forming": [{"bond": "Br–H", "length_Å": 1.571, "order": 0.62}], "moving_hydrogen's_intrinsic_charge_e": 0.09, "centre's_intrinsic_charge_e": 0.18, "atoms_Å": "Sb 0.000 0.000 0.000; H -0.786 1.085 1.065; H -1.829 -0.803 -0.452; Br -2.761 -0.118 -1.515"}}, "rates": {"method": "Transition-state theory for this one path, with no tunnelling or recrossing. It's capped where the step or its reverse would outrun the collisions of hard spheres 5 Å across. No saddle in the product's spin was searched, nor the crossing to it, so the real rate may be higher or lower by powers of ten. It's the forward rate alone, in the high-pressure limit, so a small molecule at a reactor's pressure can be far slower, and a surface far faster. The rates aren't checked against measurements, and an error of 10 kJ/mol changes one 8-fold at 300 °C. The methods share their entropies, whose error can be tenfold too, and isn't in the spread.", "200 °C": {"log10_of_the_rate_per_s": {"ωB97M-V": -9.1, "PBE0-D3(BJ)": -8.2, "r²SCAN-D4": -7.4, "ωB97M(2)": -10.3, "CCSD(T)": -10.0}, "spread_across_methods_in_powers_of_ten": 2.9, "in_ωB97M-V": {"set_by": "the saddle", "ΔH_kJ_per_mol": 205, "log10_of_the_prefactor_of_exp(−ΔH/RT)_per_s": 13.5}}, "300 °C": {"log10_of_the_rate_per_s": {"ωB97M-V": -5.1, "PBE0-D3(BJ)": -4.3, "r²SCAN-D4": -3.7, "ωB97M(2)": -6.0, "CCSD(T)": -5.8}, "spread_across_methods_in_powers_of_ten": 2.4, "in_ωB97M-V": {"set_by": "the saddle", "ΔH_kJ_per_mol": 205, "log10_of_the_prefactor_of_exp(−ΔH/RT)_per_s": 13.6}}, "400 °C": {"log10_of_the_rate_per_s": {"ωB97M-V": -2.3, "PBE0-D3(BJ)": -1.6, "r²SCAN-D4": -1.1, "ωB97M(2)": -3.1, "CCSD(T)": -2.9}, "spread_across_methods_in_powers_of_ten": 2.0, "in_ωB97M-V": {"set_by": "the saddle", "ΔH_kJ_per_mol": 205, "log10_of_the_prefactor_of_exp(−ΔH/RT)_per_s": 13.6}}}, "species": [{"species": "SbH2Br", "name": "bromodihydridoantimony", "formula": "H2BrSb", "spin": "singlet", "starts_relaxed": {"by the learned potential": 16, "by DFT, until clearly higher": 3}, "in_PBE0-D3(BJ)": {"bonds_to_the_centre": [{"ligand": "H", "count": 2, "distances_Å": {"Sb–H": 1.712}, "bond_order": 0.97, "relaxed_force_constant_N_per_m": 224, "ligand's_intrinsic_charge_e": -0.09}, {"ligand": "Br", "count": 1, "distances_Å": {"Sb–Br": 2.512}, "bond_order": 0.9, "relaxed_force_constant_N_per_m": 181, "ligand's_intrinsic_charge_e": -0.33}], "angles_degrees": {"Br–Sb–H": [94], "H–Sb–H": [90]}, "centre's_charge_e": {"intrinsic": 0.5, "Bader": 1.12}, "dipole_moment_D": 2.2, "highest_filled_level_eV": -7.52, "orbital_gap_eV": 5.57, "zero_point_energy_kJ_per_mol": 37.1, "entropy_at_298_K_J_per_mol_K": 290, "strongest_harmonic_infrared_bands_[cm⁻¹,km/mol]": [[252, 20], [610, 32], [835, 28], [1955, 281]], "atoms_Å": "Sb 0.000 0.000 0.000; H -0.403 1.049 1.292; H -0.836 -1.284 0.764; Br -1.959 0.684 -1.415"}}, {"species": "SbH", "name": "antimony monohydride", "formula": "HSb", "spin": "triplet", "⟨S²⟩_in_ωB97M-V": 2.005, "spins_tried": ["singlet", "triplet"], "starts_relaxed": {"by the learned potential": 18, "by DFT, until clearly higher": 2}, "in_PBE0-D3(BJ)": {"bonds_to_the_centre": [{"ligand": "H", "count": 1, "distances_Å": {"Sb–H": 1.716}, "bond_order": 0.99, "relaxed_force_constant_N_per_m": 221, "ligand's_intrinsic_charge_e": -0.08}], "centre's_charge_e": {"intrinsic": 0.08, "Bader": 0.33}, "centre's_intrinsic_spin_population": 2.05, "dipole_moment_D": 0.19, "highest_filled_level_eV": -6.46, "orbital_gap_eV": 3.59, "zero_point_energy_kJ_per_mol": 11.6, "entropy_at_298_K_J_per_mol_K": 212, "strongest_harmonic_infrared_bands_[cm⁻¹,km/mol]": [[1936, 176]], "atoms_Å": "Sb 0.000 0.000 0.000; H -1.532 -0.690 0.351"}}, {"species": "HBr", "name": "hydrogen bromide", "formula": "HBr", "smiles": "Br", "spin": "singlet"}], "notes_on_the_results": {"doubts": ["In ωB97M-V, the saddle is a mixture of spins (⟨S²⟩ is 0.70, against 0.00 for a pure singlet), and its energy isn't corrected for that."]}, "run_times": ["search over shapes, conformers and spins, with the learned potential OrbMol-v2, 3 runs (2 to 4 atoms): 10 to 17 s each on 4 vCPUs (AMD EPYC).", "PBE0-D3(BJ) relaxations and vibrations, in the DFT code, 3 runs (2 to 4 atoms): 6 to 151 s each on 4 vCPUs (AMD EPYC).", "single points in four functionals, with PBE0's charges and bond orders, in the DFT code, 4 runs (2 to 4 atoms): 10 to 66 s each on 4 vCPUs (AMD EPYC).", "PBE0 single points without and with spin–orbit coupling, in the DFT code, 4 runs (2 to 4 atoms): 3 to 66 s each on 4 vCPUs (AMD EPYC).", "CCSD(T) in a triple-zeta basis, and MP2 in a quadruple-zeta one, in the DFT code, 2 runs (4 atoms): 14 to 23 s each on 8 vCPUs (AMD EPYC).", "CCSD(T) in a triple-zeta basis, and MP2 in a quadruple-zeta one, in the DFT code, 2 runs (2 atoms): 3 to 8 s each on 4 vCPUs (AMD EPYC).", "search for the saddle point, with the learned potential OrbMol-v2 (4 atoms): 57 s on 4 vCPUs (AMD EPYC).", "PBE0-D3(BJ) saddle search and vibrations, in the DFT code (4 atoms): 748 s on 4 vCPUs (AMD EPYC)."]}